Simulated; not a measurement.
{"formula": "Y2MgSe", "space_group": "R-3m", "property": "optical response and colour of a metal", "method": {"name": "r²SCAN+rVV10", "program": "dft", "known_error": "In our tests on 21 metals, its reflectance near 633 nm missed the measured one by 4 percentage points in the median, but by 19 to 28 in copper, TiN and AuAl₂, and in an earlier test by 38 in VN."}, "notes": ["The spectrum is that of independent particles, without local fields or spin–orbit coupling. The free electrons' damping isn't calculated, but taken as 0.1 eV. The transitions between bands are smeared by 0.1 eV, and their lifetimes, which would smooth peaks and dips, are left out.", "A reflectance is a flat surface's at normal incidence, and the colour is that of its mirror reflection in daylight. They and ε are means over polarisations. The film is free-standing and has that mean ε, and the sunlight is AM1.5G. The sphere is far smaller than the wavelength, and a value for a range is a mean over photon energy.", "The lowest plasmon is taken as the first energy at which ε₁ rises through zero with an ε₂ under 2, or under 5 if that zero is sharp. The strongest peak of energy loss can lie far higher. Over 8 eV ε₁ often grazes zero, so the plasmon can be many eV wide, and another zero could have counted. Its energy hasn't been tested against measurement."], "structure": {"cell": {"a": 3.863, "c": 25.051}, "sites": [["Y", "6c", 0, 0, 0.2368], ["Mg", "3a", 0, 0, 0], ["Se", "3b", 0, 0, 0.5]], "relaxed_in": "r²SCAN+rVV10", "starting_structure": "a calculated one from the Alexandria database"}, "values": {"unscreened_plasma_energy_of_free_electrons_eV": 3.25, "polarisation_of_plasmon_and_onset": "none, as they are those of the mean ε", "lowest_plasmon_eV": 12.7, "interband_onset_eV": null, "reflectance_percent": {"450 nm": 46, "550 nm": 47, "633 nm": 49, "650 nm": 47}, "permittivity_at_633_nm": {"ε1": 2.3, "ε2": 17}, "interband_ε2": {"0.5 eV": 28, "0.75 eV": 33, "1 eV": 29, "1.25 eV": 13, "1.5 eV": 9.9, "2 eV": 16, "3 eV": 8.2, "5 eV": 5.3}, "colour_CIELAB": {"L*": 75, "a*": 1, "b*": 2, "C*": 2}, "sunlight_absorbed_by_an_opaque_piece_percent": 49, "daylight_through_a_10_nm_film_percent": 32, "width_of_hyperbolic_range_eV": 0.0, "absorption_of_a_small_sphere_in_water_um2_per_um3": {"400 to 700 nm": 22, "700 to 1350 nm": 9.0}, "mean_interband_ε2_from_800_to_2500_nm": 23}, "ground_state": {"method": "r²SCAN+rVV10", "program": "dft", "energy_above_hull_meV_per_atom": 87, "magnetic_order": "none"}, "notes_on_the_results": {"notes": ["The free electrons' plasma energy is 3.25 eV (3.3 across c and 3.2 along c). The mean ε₁ first rises through zero at 0.62 eV, but with an ε₂ of 35 that is too damped to count as a plasmon. The lowest zero that is sharp, or has little loss, is the plasmon at 12.70 eV. By axis, the lowest plasmons are: none under 8 eV (a zero at 1.42 eV is too damped) across c and 5.31 eV (a zero at 0.55 eV is too damped) along c.", "Up to 8 eV, the mean ε₂ of the transitions between bands has local peaks of 33 at 0.8 eV, 16 at 2.0 eV and 6.3 at 4.6 eV. It is already over 1 at 0.3 eV, the lowest energy that is looked at, so no onset is given. A clear window, in which it stays under 1 just above the plasmon, is looked for only where the plasmon lies under 5 eV.", "At 633 nm, by axis, ε is 4.1 + 17i across c and −1.2 + 15i along c. Depending on the polarisation, it reflects 48% across c and 51% along c, a contrast of 3 points.", "Between 0.5 and 5 eV, a small sphere of it in water absorbs with its most prominent peak at 3.54 eV, where its cross-section for each volume is 63 μm² per μm³ and ε is −2.3 + 3.7i for the polarisation that absorbs most. The sphere's plasmon needs ε₁ near −3.5 and a small ε₂.", "From 5.34 eV to 6.85 eV, ε₁ is negative for one polarisation and positive for another, and that is the widest of several such stretches. But to count as hyperbolic it has to be larger in size than ε₂ in both, and no such range is 0.05 eV wide. Within that stretch it comes nearest at 6.24 eV, where ε is −1.7 + 4.6i across c and 1.7 + 4.5i along c."]}, "run_times": {"this_property": ["r²SCAN+rVV10 single point with independent-particle optics (4 atoms, 722 k-points, 361-point k-mesh for the optics, 66 bands, k·p interpolation between the k-points): 50 s on 4 vCPUs (AMD EPYC)."]}}